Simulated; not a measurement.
{"formula": "ZnAu2F8", "space_group": "P2_1/c", "property": "point defect", "of": {"defect": "F vacancy", "site": ["F", "4e", 0.0674, 0.1004, 0.1914]}, "method": {"name": "HSE06 supercell at one k-point, with the atoms held where r²SCAN left them after a search in PBEsol, and corrected for its size", "program": "VASP 6.6.1, with our DFT code for the band gap and the permittivities, and pydefect 0.10.1 for the correction", "known_error": "Seven anion vacancies' levels were 0.5 eV from measured ones on average."}, "notes": ["The remaining notes are on the crystal's structure and ground state.", "In our tests on compounds of Rh, Ir, Pd, Pt or Au with oxygen or a halogen, the gap in r²SCAN was typically 30 to 50% narrower than HSE06's, which may itself be too wide."], "caution": "Some of these results are doubtful; see the notes after them.", "values": {"host_band_gap_eV": 3.92, "stable_charges": [1, 0], "further_charges_may_be_stable": true, "transition_levels": [{"charges": "+1/0", "above_valence_band_eV": 1.42, "below_conduction_band_eV": 2.5}]}, "structure": {"cell": {"a": 5.517, "b": 5.509, "c": 10.777, "beta": 109.73}, "sites": [["Zn", "2a", 0, 0, 0], ["Au", "4e", 0.3673, 0.2057, 0.3367], ["F", "4e", 0.0674, 0.1004, 0.1914], ["F", "4e", 0.1657, 0.2052, 0.4561], ["F", "4e", 0.329, 0.6902, 0.5199], ["F", "4e", 0.4357, 0.7006, 0.2783]], "relaxed_in": "r²SCAN", "starting_structure": "a measured one from the Crystallography Open Database"}, "ground_state": {"method": "r²SCAN", "program": "our DFT code", "energy_above_hull_meV_per_atom": 0, "magnetic_order": "none"}, "notes_on_the_results": {"notes": ["Charges from +1 to −1 were calculated, in a supercell of 88 atoms whose images lie 11.0 Å apart. There, at one mean-value k-point, away from Γ, VASP relaxed nine defect structures with PBEsol, and then, with r²SCAN, the best at each charge that the defect held. A relaxation stops, often at its first step in the second functional, once it is predicted to gain under 4 meV more in the first or 8 meV in the second, and that gain is counted. One that runs out of steps may have up to 50 meV left. The size correction (after Kumagai and Oba) uses a static permittivity of 4.1 to 6.7 by axis. Of three sites it is on the one that is lowest at a charge of +1, by 0.01 and 0.05 eV in PBEsol. Its other charges were started only there, and on another site its levels may differ. Of the four sites that F has, only three were calculated.", "VASP then ran HSE06 on three of the defect's structures and on the perfect cell, with the atoms held. Those are the states that were stable in r²SCAN or might become so, and the hybrid hasn't tested any other charge. The valence-band top is the perfect cell's highest level, moved by r²SCAN's step from its k-point to the true top, and the gap of 3.9 eV is HSE06's by our DFT code. These values leave out spin–orbit coupling, which narrows the ground state's gap by 0.09 eV.", "As the Fermi level rises through the gap, the defect's charge seems to go from +1 to 0. (+1/0) lies 1.42 eV above the valence-band top and 2.50 eV below the conduction-band bottom. No negative state was found to be stable in the gap (though the crossing (0/−1) lies only 0.15 eV inside the conduction band).", "Counting from the valence-band top, the study from r²SCAN's energies, in the same gap, has (+1/0) at 1.52 eV; (0/−1) at 3.79 eV.", "At a charge of +1, one F atom nearby moves 1.0 Å, to lie between two empty sites, and then has 2 Au at 2.03 to 2.06 Å, while 2 other F atoms move 0.6 to 0.9 Å. At a charge of 0, with one unpaired electron and 70% of the atoms' spin on one Au, one F atom nearby moves 2.7 Å, into the empty site (so that the vacancy is then on that atom's site), and then has 1 Au at 1.94 Å and 1 Zn at 2.07 Å.", "At a charge of 0, HSE06 leaves a force of 0.8 eV/Å, net of any in the perfect cell, on an atom, so that state might gain up to some tenths of an eV by relaxing.", "At a charge of 0 the vacancy has moved from the site that is named to a neighbouring one, which may be of another kind. Only the nearest neighbours are listed, so longer bonds may be left out.", "The study in r²SCAN has these doubts, which the hybrid hasn't tested. A separate search, for the crystal's doping limits, found this defect lower, with a formation energy at the valence-band top of 4.40 eV at a charge of −1, though perhaps on another site. So a stable charge or a level may be missing or wrong here.", "HSE06 often makes so wide a gap too narrow, by a few tenths of an eV or, in the widest, by over 2 eV, so levels may lie further from one edge or both than is given, and one just inside the true gap may be missed.", "The remaining notes are on the crystal's structure and ground state.", "Learned potentials relaxed some other structures of this formula and put them higher, and DFT didn't calculate them, so one may still be lower."]}, "run_times": {"this_property": ["Our DFT code, r²SCAN single point (22 atoms, 36 k-points): 16 s on 4 vCPUs (AMD EPYC).", "Our DFT code, HSE06 single point with band energies (22 atoms, 32 k-points, bands at 1 k-point): 2.0 min on 16 vCPUs (AMD EPYC).", "Our DFT code, r²SCAN single point with band energies (22 atoms, 72 k-points, bands at 4 k-points): 27 s on 4 vCPUs (AMD EPYC).", "Our DFT code, r²SCAN DFPT Γ-point phonons, permittivity and Born charges with their ground state (22 atoms, 48 k-points, further k-points of its own for the field's response): 1.8 min on 16 vCPUs (AMD EPYC).", "pydefect, finite-size charge corrections, 10 runs: 2 to 3 s each on 4 vCPUs, summing to 26 s.", "Its runs, timed or not, include those on the perfect crystal, and the semilocal search for the defect's structures."]}}